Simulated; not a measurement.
{"series": "Zr in the voids of amorphous diborides", "what_changes": "the metal", "about": "These values are gathered from the members' own records, and the series may have further members that aren't given here. A pair of members is compared in the methods that have both. The methods disagree on it if two put it in opposite orders, each by more than any stated margin, and it's otherwise too close to tell if one is within that margin. Signs are counted likewise. A percentage is null where the mean size is within the margin. Agreement between methods doesn't show that they're right.", "quantities": [{"quantity": "the mean solution energy of an extra atom that was put into a void, against its element, in eV", "methods_and_checks": ["Plane-wave PAW DFT, on paths that a learned potential proposed, in cells of 100 to 120 atoms that learned potentials quenched. The other methods are single points on them, and PBEsol's and RPBE's are scaled to their own volumes. This missed its check. It rests on three loose measurements of Cu's activation energy, with a mark of 25% on average. The last probably includes the energy of solution, and our mean top over the element is 58% under it. We found no value that we could use for amorphous Ta–N, Ta–Si–N, Ti–Si–N, W–N or a carbide. In 32 scored cases in metallic glasses the same barrier was on average 53% off, and too low in all. So these single hops' barriers and rates shouldn't be taken for those of long-range diffusion. No solution energy was checked. Sites differ, so in nitrides and carbides a case's mean solution energy has a standard error of about 0.24 eV (34% of its typical size), and its mean barrier one of 0.23 eV (18%). In other hosts those are 0.16 eV (26%) and 0.18 eV (16%)."], "members": [{"member": "amorphous TiB₂"}, {"member": "amorphous ZrB₂", "note": "In 2 of 6 places it took a host atom's site. Its record has doubts on 1 of 6 places.", "r²SCAN": -0.05, "PBEsol": -0.14, "RPBE": -0.01}, {"member": "amorphous TaB₂", "note": "In 2 of 6 places it took a host atom's site. Its record has doubts on 1 of 6 places.", "r²SCAN": -0.72, "PBEsol": -0.96, "RPBE": -0.71}]}, {"quantity": "the mean barrier of the lowest single hop that was found from where it came to rest, in eV", "methods_and_checks": ["Plane-wave PAW DFT, on paths that a learned potential proposed, in cells of 100 to 120 atoms that learned potentials quenched. The other methods are single points on them, and PBEsol's and RPBE's are scaled to their own volumes. This missed its check. It rests on three loose measurements of Cu's activation energy, with a mark of 25% on average. The last probably includes the energy of solution, and our mean top over the element is 58% under it. We found no value that we could use for amorphous Ta–N, Ta–Si–N, Ti–Si–N, W–N or a carbide. In 32 scored cases in metallic glasses the same barrier was on average 53% off, and too low in all. So these single hops' barriers and rates shouldn't be taken for those of long-range diffusion. No solution energy was checked. Sites differ, so in nitrides and carbides a case's mean solution energy has a standard error of about 0.24 eV (34% of its typical size), and its mean barrier one of 0.23 eV (18%). In other hosts those are 0.16 eV (26%) and 0.18 eV (16%)."], "members": [{"member": "amorphous TiB₂", "note": "5 of 6 places gave a value. In 1 of 6 places it took a host atom's site. Its record has doubts on 2 of 6 places.", "r²SCAN": 3.27, "PBEsol": 3.37, "RPBE": 3.12}, {"member": "amorphous ZrB₂", "note": "In 2 of 6 places it took a host atom's site. Its record has doubts on 1 of 6 places.", "r²SCAN": 3.0, "PBEsol": 3.01, "RPBE": 2.86}, {"member": "amorphous TaB₂", "note": "5 of 6 places gave a value. In 2 of 6 places it took a host atom's site. Its record has doubts on 1 of 6 places.", "r²SCAN": 3.29, "PBEsol": 3.41, "RPBE": 3.13}], "agreement": {"margin": 0.05, "all methods": {"on_each_member's_sign": {"agree": 3, "disagree": 0}, "on_each_pair's_order": {"agree": 2, "disagree": 0, "too_close_to_tell": 1}}, "PBEsol against r²SCAN": {"on_each_member's_sign": {"agree": 3, "disagree": 0}, "on_each_pair's_order": {"agree": 2, "disagree": 0, "too_close_to_tell": 1}, "mean_difference": 0.0767, "mean_absolute_difference_as_percent_of_the_mean_size": 2.4, "mean_absolute_difference_in_changes_between_members_as_percent_of_their_mean_size": 37.9}, "RPBE against r²SCAN": {"on_each_member's_sign": {"agree": 3, "disagree": 0}, "on_each_pair's_order": {"agree": 2, "disagree": 0, "too_close_to_tell": 1}, "mean_difference": -0.15, "mean_absolute_difference_as_percent_of_the_mean_size": 4.7, "mean_absolute_difference_in_changes_between_members_as_percent_of_their_mean_size": 6.9}}}, {"quantity": "the mean energy at that hop's top, against the guest's element, in eV", "methods_and_checks": ["Plane-wave PAW DFT, on paths that a learned potential proposed, in cells of 100 to 120 atoms that learned potentials quenched. The other methods are single points on them, and PBEsol's and RPBE's are scaled to their own volumes. This missed its check. It rests on three loose measurements of Cu's activation energy, with a mark of 25% on average. The last probably includes the energy of solution, and our mean top over the element is 58% under it. We found no value that we could use for amorphous Ta–N, Ta–Si–N, Ti–Si–N, W–N or a carbide. In 32 scored cases in metallic glasses the same barrier was on average 53% off, and too low in all. So these single hops' barriers and rates shouldn't be taken for those of long-range diffusion. No solution energy was checked. Sites differ, so in nitrides and carbides a case's mean solution energy has a standard error of about 0.24 eV (34% of its typical size), and its mean barrier one of 0.23 eV (18%). In other hosts those are 0.16 eV (26%) and 0.18 eV (16%)."], "members": [{"member": "amorphous TiB₂"}, {"member": "amorphous ZrB₂", "note": "In 2 of 6 places it took a host atom's site. Its record has doubts on 1 of 6 places.", "r²SCAN": 2.95, "PBEsol": 2.86, "RPBE": 2.85}, {"member": "amorphous TaB₂", "note": "5 of 6 places gave a value. In 2 of 6 places it took a host atom's site. Its record has doubts on 1 of 6 places.", "r²SCAN": 2.72, "PBEsol": 2.66, "RPBE": 2.56}]}]}